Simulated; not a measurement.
{"formula": "Zr3Ga2", "space_group": "P4/mbm", "property": "surface energy and work function", "of": {"face": "(2 0 1)", "termination": "Ga, with Zr at 0.25 Å beneath it as cut"}, "method": {"name": "r²SCAN on a slab", "program": "dft", "known_error": "In our r²SCAN tests on four faces of Fe and Ni, work functions were 0.25 to 1.0 eV too low, and Fe's mean surface energy matched measurement; other magnets' are untested."}, "notes": ["Those differ slightly, which adds to the error of any difference between the runs, and can by itself fail a check.", "The slab was started in the crystal's magnetic order, and no other was tried at the face.", "The surface stress is rough: in our test on one face of a metal, it went from 0.8 to 1.9 N/m with the mesh and the thickness.", "The moments are sizes, for each element's outermost atoms, however deep those lie. Each is within a sphere whose radius is about 0.4 of its atom's shortest bond, so a change in that bond at the face changes the value by that alone.", "The cut breaks 20.9 Zr–Ga (2.80 to 2.91 Å) and 15.7 Zr–Zr (3.28 to 3.73 Å) bonds per nm², for the two new faces together.", "The slab is bare and stoichiometric. A learned potential (PET-OMat) chose its cut and starting positions, from which r²SCAN relaxed it. A reconstruction may have been missed, and no other thickness was tried.", "The remaining notes are on the crystal's structure and ground state.", "r²SCAN can give a metal moments that are too large, or that the real one lacks, and can choose the wrong order."], "structure": {"cell": {"a": 7.325, "c": 3.726}, "sites": [["Zr", "2a", 0, 0, 0], ["Zr", "4h", 0.1768, 0.6768, 0.5], ["Ga", "4g", 0.3779, 0.8779, 0]], "relaxed_in": "r²SCAN", "starting_structure": "a measured one from the Crystallography Open Database", "slab": {"atoms": 40, "thickness_A": 10.4, "surface_cell": {"a": 7.32, "b": 10.45, "gamma": 90.0}}}, "values": {"surface_energy_J_per_m2": 1.77, "work_function_eV": 4.21, "tensile_surface_stress_averaged_over_directions_N_per_m": 1.4, "outer_atoms_move_out_from_slab_middle_A": {"Ga": 0.04}, "moment_within_spheres_of_topmost_atoms_μB": {"Zr": 0.04}, "their_moment_within_spheres_in_the_crystal_μB": {"Zr": 0.0}}, "ground_state": {"method": "r²SCAN", "program": "dft", "energy_above_hull_meV_per_atom": 0, "magnetic_order": "antiferromagnetic"}, "run_times": {"this_property": ["The learned potential PET-OMat, first guess at the structure, which DFT may not use (20 atoms): 8 s on 4 vCPUs (AMD EPYC).", "The learned potential PET-OMat, screening and relaxations of candidate slabs, 5 runs: from 61 s (at most 96 atoms, 1 face) to 2.0 min (at most 96 atoms, 8 faces) on 16 vCPUs, summing to 7.1 min.", "r²SCAN relaxation in a fixed cell, 4 runs (spin-polarised, cell with vacuum): from 3.3 min (40 atoms, 25 k-points, 6 steps) to 8.8 min (80 atoms, 15 k-points, 5 steps) on 16 vCPUs, summing to 21 min.", "r²SCAN single point, 9 runs (spin-polarised): from 1.9 min (20 atoms, 576 k-points) to 8.8 min (80 atoms, 32 k-points, cell with vacuum) on 16 vCPUs (AMD EPYC), summing to 43 min.", "r²SCAN relaxation in a fixed cell (40 atoms, 20 k-points, spin-polarised, cell with vacuum, 5 steps): 26 min on 16 vCPUs (AMD EPYC).", "r²SCAN relaxation in a fixed cell (80 atoms, 10 k-points, spin-polarised, cell with vacuum, 4 steps): 50 min on 32 vCPUs (AMD EPYC).", "r²SCAN single point (40 atoms, 48 k-points, spin-polarised, cell with vacuum): 22 min on 16 vCPUs (AMD EPYC).", "r²SCAN single point (80 atoms, 24 k-points, spin-polarised, cell with vacuum): 47 min on 32 vCPUs (AMD EPYC).", "Together these used 83 vCPU-hours.", "These runs were for 6 cuts of its faces together."]}}